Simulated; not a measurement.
{"formula": "C10H6N6O3", "space_group": "P-1", "property": "effective masses", "method": {"name": "r²SCAN+rVV10 without spin–orbit coupling or phonons, as the bare bands' conductivity masses, averaged over each edge's carriers at 300 K", "program": "The DFT code and BoltzTraP2 26.3.1"}, "notes": ["A carrier's mass is the harmonic mean over directions.", "The distance to the next band is the least at one k-point, among the states within 0.1 eV of the edge.", "A density-of-states mass gives the effective density of states at 300 K, and can lie under the conductivity mass where a band isn't parabolic.", "Values are capped at 50 mₑ. A heavier mass is only rough, and the interpolation's noise can make it far too light.", "Coordinates of k are in the reciprocal axes of the conventional cell.", "The remaining notes are on the crystal's structure and ground state.", "In a crystal of molecules, the gap in r²SCAN+rVV10 was typically 35 to 45% narrower than by G₀W₀ in our tests."], "structure": {"cell": {"a": 5.549, "b": 5.42, "c": 17.354, "alpha": 89.04, "beta": 93.35, "gamma": 90.47}, "sites": [["C", "2i", 0.0352, 0.4897, 0.1744], ["C", "2i", 0.1081, 0.4687, 0.0997], ["C", "2i", 0.1519, 0.6524, 0.2254], ["C", "2i", 0.2197, 0.452, 0.5844], ["C", "2i", 0.2943, 0.6165, 0.0747], ["C", "2i", 0.3378, 0.8011, 0.2011], ["C", "2i", 0.3574, 0.1265, 0.3], ["C", "2i", 0.406, 0.7839, 0.1249], ["C", "2i", 0.4472, 0.7566, 0.6635], ["C", "2i", 0.4519, 0.5444, 0.6122], ["H", "2i", 0.0202, 0.3373, 0.0608], ["H", "2i", 0.0442, 0.5225, 0.5967], ["H", "2i", 0.1112, 0.6241, 0.8064], ["H", "2i", 0.1039, 0.6621, 0.2848], ["H", "2i", 0.1648, 0.1483, 0.3031], ["H", "2i", 0.3493, 0.6098, 0.0161], ["O", "2i", 0.2922, 0.1278, 0.9569], ["O", "2i", 0.3542, 0.5487, 0.403], ["O", "2i", 0.4078, 0.8359, 0.8841], ["N", "2i", 0.2225, 0.2573, 0.541], ["N", "2i", 0.2391, 0.0908, 0.5041], ["N", "2i", 0.2418, 0.8605, 0.6873], ["N", "2i", 0.2982, 0.0308, 0.7367], ["N", "2i", 0.4165, 0.0487, 0.9069], ["N", "2i", 0.4568, 0.961, 0.2548]], "relaxed_in": "r²SCAN+rVV10", "starting_structure": "a measured one from the Crystallography Open Database"}, "values": {"electron_mass_mₑ": 7.2, "electron_masses_by_direction_mₑ": {"at 3° from the normal to the ac plane": 3.6, "at 3° from a": 7.3, "normal to the ab plane": "over 50"}, "electron_density_of_states_mass_mₑ": 7.1, "effective_density_of_conduction_states_at_300_K_per_cm3": 4.8e+20, "conduction_bottom_at": "near k = (0.47, 0.44, −0.51)", "distance_to_the_next_conduction_band_eV": 0.02, "hole_mass_mₑ": 11, "hole_masses_by_direction_mₑ": {"at 8° from a": 5.8, "at 8° from b": 9.5, "normal to the ab plane": "over 50"}, "hole_density_of_states_mass_mₑ": 6.3, "effective_density_of_valence_states_at_300_K_per_cm3": 3.9e+20, "valence_top_at": "zone-boundary point k = (0, 0.5, 0)", "distance_to_the_next_valence_band_eV": 0.02}, "ground_state": {"method": "r²SCAN+rVV10", "program": "dft", "energy_above_hull_meV_per_atom": 475, "magnetic_order": "none"}, "notes_on_the_results": {"notes": ["Electrons, whose edge lies at a point near k = (0.47, 0.44, −0.51): 3.61 mₑ at 3° from the normal to the ac plane, 7.35 at 3° from a and 1600 normal to the ab plane, with a harmonic mean of 7.25. Their density-of-states mass, with all bands and valleys, is 7.11 mₑ. At the edge's own wavevector, the next band lies 0.05 eV higher. Among the states within 0.1 eV of the edge, that vertical distance falls to about 0.02 eV.", "Holes, whose edge lies at the zone-boundary point k = (0, 0.5, 0): 5.78 mₑ at 8° from a, 9.51 at 8° from b and 9900 normal to the ab plane, with a harmonic mean of 10.8. Their density-of-states mass, with all bands and valleys, is 6.28 mₑ. At the edge's own wavevector, the next band lies 0.09 eV lower. Among the states within 0.1 eV of the edge, that vertical distance falls to about 0.02 eV.", "The remaining notes are on the crystal's structure and ground state.", "Its volume ends 9% smaller than in the measured structure from which it began. The calculation leaves out thermal and zero-point expansion."], "on_the_method": {"known_error": "We have no test on crystals of molecules or on bands as narrow as its electrons' and holes', whose masses depend strongly on the functional, and whose real carriers often hop as small polarons."}}, "run_times": {"this_property": ["r²SCAN+rVV10 single point with band energies, 5 runs (50 atoms, 18 k-points): from 9 s (bands at 2 k-points) to 1.8 min (bands at 320 k-points) on 16 vCPUs (Intel Xeon), summing to 5.2 min.", "BoltzTraP2, band interpolation and Boltzmann transport (50 atoms, 5 bands, 307 irreducible k-points): 3 s on 4 vCPUs (AMD EPYC).", "Together these used 83 vCPU-minutes."]}}